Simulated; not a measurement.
{"material": "amorphous SiO₂/largely crystalline HfO₂ with an oxide layer of 75% Mg and 25% W", "family": "dipole layers between amorphous silica and largely crystalline hafnia", "design": {"dopant": "Mg", "codopant": "W", "share": 25}, "added_cations_1e14_per_cm2": {"Mg": 5.44, "W": 1.81}, "method": "Learned potentials made this structure. NEP89 quenched the two films, and PET-MAD relaxed them, and then, with every mass set to 25 u, melted the middle of the stack at 5000 K, held it at 3200 K for 4.5 ps, cooled it to 1400 K in 9 ps and then to 100 K, and relaxed it. r²SCAN at 500 eV (PAW, Γ point, dipole correction) then relaxed it for up to 12 steps, towards 0.12 eV/Å. Atoms tagged 0 stayed where the potentials put them, and those tagged 2 moved as one body. The undoped stacks' and crystalline oxides' values were calculated beforehand in the DFT code, with the same PAW files. A threshold shift is the vacuum step of a blank, which is the same stack with a layer of HfO₂, less this stack's.", "check_against_measurements": "This method missed its check: for six elements, differences between mean shifts were 0.32 V off, where 0.25 was allowed and predicting no change gives 0.44. That supports a large change's direction, and not its size. The other quantities are unchecked. No measured shift was compared for W.", "limits": "There is no silicon channel, gate metal or fixed charge, and the layer was put at the interface by hand. The potentials have no explicit long-range electrostatics. PET-MAD's energies favour large dipoles more than r²SCAN's do, so it probably exaggerates differences between layers. The slab's free faces can set its gap. The melt's height is fixed by an assumed volume for each oxide, which the added thickness mostly repeats.", "note": "This is one small glass. Its step scatters from glass to glass by 0.6 to 1.2 V, depending on the layer, so only the mean of many is a prediction. A state's shares are as the DFT code divides it among the atoms, and another division would give other shares.", "zero_of_the_shifts": "The blank only adds HfO₂ to HfO₂, which should shift nothing, yet its vacuum step lies 0.26 ± 0.05 V from that of the stack with no layer, for an unknown cause. So the zero of these shifts is unsure by about that much, and those from the blank were mostly more negative than the measured ones. This layer's mean shift is negative from the blank and positive from the stack with no layer, so the calculation doesn't show which way it moves a threshold.", "threshold_shift_of_all_cells_V": {"mean": -0.252, "standard_error": 0.067, "cells": 127, "mean_from_the_stack_with_no_layer": 0.016}, "r2SCAN": {"vacuum_step_hafnia_less_silica_eV": -1.605, "slab_gap_eV": 3.322, "highest_filled_state_shares": {"Si": 0.04, "O": 0.94, "Hf": 0.0, "Mg": 0.01, "W": 0.0}, "lowest_empty_state_shares": {"Si": 0.0, "O": 0.39, "Hf": 0.09, "Mg": 0.0, "W": 0.52}, "threshold_shift_V": -0.228, "largest_force_left_eV_per_angstrom": 0.11, "dopants": {"Mg": {"effective_coordination_number": 4.22, "oxygen_bond_angstrom": 2.025, "share_of_its_oxygens_on_Si": 0.61, "share_of_its_oxygens_on_Hf": 0.3}, "W": {"effective_coordination_number": 4.29, "oxygen_bond_angstrom": 1.83, "share_of_its_oxygens_on_Si": 0.22, "share_of_its_oxygens_on_Hf": 0.56}}, "Si_O_Si_bridges": 42, "oxygens_on_one_Si": 12, "O_O_bonds": 0}, "structure_from_the_learned_potentials": {"cell_angstrom": [10.5, 10.5, 29.0], "elements": "Si O O O O Si O Si O O O O O O O O Si O O O O Si Si O Si Si Si Si O O O O O O O O O Si O O O Si Si O O O Si O Si Si Si Si O O Si O O O O O O O Si Si O O Si Si O Si O O Hf O O O Hf O O Hf O Hf Hf Hf O O O Hf Hf Hf O O O O O O O O O O O Hf O Hf Hf O O O Hf Hf O Hf O Hf O O O O O Hf Hf O O O O O Hf O O O O Hf Hf O Hf O O O O O O O Hf Hf O Mg Mg O O O O Mg O Mg O O O Mg W O O Mg W O", "tags": "11111001100110100000000001110111011111111100100110011011011010110000000121211111112121121212121212212222112111111121222221222111221221112222122211111111111111111111", "positions_angstrom": [[2.838, 9.73, 11.416], [7.392, 0.205, 12.67], [2.362, 10.417, 12.798], [1.978, 8.499, 10.72], [3.912, 0.014, 10.439], [8.188, 0.898, 6.968], [1.486, 5.811, 5.319], [2.806, 0.198, 14.371], [10.374, 7.202, 11.682], [5.612, 6.841, 7.315], [10.018, 4.666, 8.578], [9.755, 1.401, 12.002], [6.415, 4.321, 11.795], [2.063, 1.444, 7.939], [8.856, 9.028, 10.479], [3.98, 1.221, 5.99], [5.26, 0.381, 6.561], [0.76, 6.857, 7.634], [5.217, 0.581, 8.161], [10.128, 4.132, 6.072], [8.543, 2.496, 7.294], [6.962, 6.324, 8.114], [1.515, 7.2, 6.228], [6.756, 0.891, 6.156], [4.861, 9.972, 9.27], [1.37, 7.056, 11.093], [0.388, 1.758, 10.938], [8.938, 0.385, 12.965], [9.312, 0.175, 5.993], [1.235, 3.012, 11.258], [5.14, 6.57, 11.537], [2.454, 6.442, 12.194], [3.102, 7.544, 6.442], [4.001, 1.403, 14.229], [0.444, 5.177, 14.782], [4.085, 8.723, 12.144], [6.284, 9.442, 9.985], [7.896, 2.157, 14.936], [1.423, 0.384, 10.444], [10.298, 1.666, 9.38], [6.447, 5.57, 9.457], [3.88, 3.031, 14.519], [1.259, 4.335, 6.032], [4.125, 8.691, 8.576], [1.439, 5.91, 9.935], [7.865, 5.227, 7.248], [2.407, 1.551, 6.308], [7.794, 7.772, 12.537], [6.597, 4.223, 13.386], [0.943, 5.465, 8.455], [9.067, 4.085, 7.327], [7.787, 9.155, 9.288], [7.71, 3.063, 13.627], [0.387, 9.993, 7.858], [9.188, 8.308, 11.936], [3.027, 4.493, 18.325], [1.448, 0.438, 5.612], [9.066, 1.039, 14.538], [4.155, 4.406, 10.439], [7.754, 7.709, 8.547], [9.787, 9.488, 12.884], [8.077, 10.421, 8.313], [5.5, 5.163, 10.735], [3.988, 7.129, 12.52], [0.643, 8.482, 5.675], [5.111, 9.277, 6.236], [0.287, 9.986, 6.235], [4.492, 8.036, 7.12], [2.027, 2.975, 5.575], [0.948, 0.635, 8.859], [1.867, 4.512, 7.535], [8.654, 5.812, 16.166], [8.471, 9.788, 22.143], [3.351, 3.147, 16.046], [4.59, 9.781, 23.629], [5.924, 6.487, 19.168], [10.126, 1.06, 19.497], [6.242, 4.151, 18.274], [6.718, 1.549, 15.82], [2.216, 6.484, 18.111], [8.394, 8.054, 18.146], [4.784, 8.06, 19.585], [0.636, 1.026, 23.24], [2.109, 9.776, 18.397], [7.356, 1.039, 21.86], [8.697, 6.266, 19.949], [8.769, 9.854, 19.998], [5.887, 1.034, 23.253], [7.563, 6.172, 17.996], [3.228, 6.272, 22.149], [3.432, 9.773, 20.035], [1.781, 9.774, 23.667], [6.021, 9.518, 17.008], [4.59, 6.276, 23.631], [3.509, 6.36, 19.987], [1.782, 6.271, 23.668], [0.929, 0.827, 17.853], [7.035, 6.288, 23.681], [1.785, 2.773, 23.666], [0.77, 6.336, 19.803], [4.64, 4.532, 21.665], [0.638, 8.025, 23.244], [4.636, 1.029, 21.668], [0.637, 4.524, 23.243], [2.229, 2.661, 17.617], [3.422, 0.978, 18.044], [4.593, 2.784, 23.622], [5.341, 3.723, 14.279], [7.687, 2.73, 17.985], [10.001, 8.052, 19.53], [7.142, 5.642, 13.952], [4.732, 0.91, 19.577], [4.107, 6.746, 14.051], [10.232, 4.631, 19.606], [9.883, 1.038, 21.656], [3.98, 2.763, 20.013], [9.887, 8.033, 21.66], [4.64, 8.024, 21.671], [9.84, 9.788, 23.614], [5.887, 4.534, 23.255], [8.473, 6.288, 22.149], [3.544, 8.192, 18.001], [7.358, 8.036, 21.863], [7.036, 2.785, 23.675], [7.033, 9.785, 23.672], [0.761, 9.816, 19.884], [4.654, 4.629, 19.471], [6.008, 9.626, 19.758], [2.109, 1.024, 21.852], [9.842, 6.282, 23.622], [8.694, 2.653, 19.913], [8.471, 2.788, 22.144], [3.226, 9.775, 22.15], [0.906, 8.157, 17.981], [7.387, 9.927, 18.259], [8.863, 0.916, 17.787], [9.885, 4.536, 21.659], [2.114, 8.023, 21.859], [7.358, 4.541, 21.864], [2.11, 4.524, 21.854], [0.816, 2.909, 19.358], [9.844, 2.784, 23.616], [5.889, 8.031, 23.258], [3.226, 2.776, 22.145], [0.555, 5.3, 17.555], [2.478, 5.588, 14.527], [10.438, 1.074, 16.085], [0.521, 2.976, 16.49], [6.084, 8.711, 14.262], [3.684, 9.58, 15.155], [2.74, 6.441, 16.252], [5.494, 10.5, 15.397], [8.596, 3.16, 16.051], [2.703, 4.085, 11.61], [6.34, 6.915, 16.313], [8.644, 8.18, 15.176], [2.902, 3.895, 13.568], [6.297, 9.16, 12.235], [7.212, 7.368, 14.722], [6.428, 1.368, 18.715], [1.539, 0.625, 15.198], [4.206, 7.772, 15.815], [10.057, 4.629, 16.175], [8.829, 4.461, 18.155]]}, "structure_after_r2SCAN": {"cell_angstrom": [10.5, 10.5, 29.0], "elements": "Si O O O O Si O Si O O O O O O O O Si O O O O Si Si O Si Si Si Si O O O O O O O O O Si O O O Si Si O O O Si O Si Si Si Si O O Si O O O O O O O Si Si O O Si Si O Si O O Hf O O O Hf O O Hf O Hf Hf Hf O O O Hf Hf Hf O O O O O O O O O O O Hf O Hf Hf O O O Hf Hf O Hf O Hf O O O O O Hf Hf O O O O O Hf O O O O Hf Hf O Hf O O O O O O O Hf Hf O Mg Mg O O O O Mg O Mg O O O Mg W O O Mg W O", "tags": "11111001100110100000000001110111011111111100100110011011011010110000000121211111112121121212121212212222112111111121222221222111221221112222122211111111111111111111", "positions_angstrom": [[2.861, 9.733, 11.385], [7.424, 0.197, 12.696], [2.409, 10.423, 12.765], [1.988, 8.517, 10.684], [3.908, 0.048, 10.414], [8.188, 0.898, 6.968], [1.486, 5.811, 5.319], [2.941, 0.256, 14.29], [10.398, 7.195, 11.629], [5.612, 6.841, 7.315], [10.018, 4.666, 8.578], [9.731, 1.41, 11.919], [6.359, 4.254, 11.683], [2.063, 1.444, 7.939], [8.903, 9.058, 10.418], [3.98, 1.221, 5.99], [5.26, 0.381, 6.561], [0.76, 6.857, 7.634], [5.217, 0.581, 8.161], [10.128, 4.132, 6.072], [8.543, 2.496, 7.294], [6.962, 6.324, 8.114], [1.515, 7.2, 6.228], [6.756, 0.891, 6.156], [4.861, 9.972, 9.27], [1.4, 7.066, 11.064], [0.372, 1.791, 10.882], [8.984, 0.379, 12.907], [9.312, 0.175, 5.993], [1.191, 3.06, 11.204], [5.13, 6.548, 11.369], [2.492, 6.48, 12.167], [3.102, 7.544, 6.442], [4.142, 1.432, 14.077], [0.585, 5.184, 14.547], [4.123, 8.723, 12.064], [6.292, 9.447, 9.983], [8.013, 2.197, 14.783], [1.414, 0.406, 10.438], [10.297, 1.684, 9.331], [6.493, 5.521, 9.417], [4.021, 3.059, 14.346], [1.259, 4.335, 6.032], [4.125, 8.691, 8.576], [1.475, 5.904, 9.926], [7.865, 5.227, 7.248], [2.407, 1.551, 6.308], [7.826, 7.788, 12.422], [6.696, 4.211, 13.242], [0.943, 5.465, 8.455], [9.067, 4.085, 7.327], [7.791, 9.157, 9.268], [7.813, 3.046, 13.44], [0.387, 9.993, 7.858], [9.233, 8.321, 11.854], [3.178, 4.587, 18.112], [1.448, 0.438, 5.612], [9.185, 1.064, 14.444], [4.14, 4.392, 10.242], [7.754, 7.709, 8.547], [9.844, 9.495, 12.796], [8.077, 10.421, 8.313], [5.478, 5.117, 10.62], [4.053, 7.123, 12.409], [0.643, 8.482, 5.675], [5.111, 9.277, 6.236], [0.287, 9.986, 6.235], [4.492, 8.036, 7.12], [2.027, 2.975, 5.575], [0.948, 0.635, 8.859], [1.867, 4.512, 7.535], [8.794, 5.883, 15.928], [8.679, 9.888, 21.906], [3.464, 3.244, 15.848], [4.798, 9.882, 23.392], [6.111, 6.568, 18.97], [10.315, 1.156, 19.291], [6.404, 4.226, 18.067], [6.864, 1.591, 15.707], [2.383, 6.576, 17.894], [8.58, 8.143, 17.934], [4.985, 8.16, 19.334], [0.844, 1.127, 23.003], [2.3, 9.864, 18.154], [7.564, 1.14, 21.622], [8.892, 6.359, 19.727], [8.964, 9.955, 19.772], [6.095, 1.134, 23.016], [7.733, 6.26, 17.796], [3.436, 6.373, 21.912], [3.625, 9.862, 19.79], [1.989, 9.875, 23.43], [6.168, 9.538, 16.888], [4.798, 6.376, 23.393], [3.699, 6.47, 19.755], [1.99, 6.372, 23.43], [1.116, 0.936, 17.689], [7.243, 6.388, 23.444], [1.993, 2.873, 23.429], [0.957, 6.433, 19.572], [4.848, 4.632, 21.428], [0.846, 8.125, 23.007], [4.844, 1.13, 21.431], [0.845, 4.625, 23.006], [2.39, 2.727, 17.422], [3.62, 1.062, 17.803], [4.801, 2.884, 23.385], [5.493, 3.732, 14.208], [7.844, 2.823, 17.781], [10.202, 8.147, 19.292], [7.27, 5.629, 13.762], [4.915, 1.001, 19.344], [4.282, 6.708, 13.914], [10.411, 4.731, 19.375], [10.091, 1.139, 21.419], [4.151, 2.853, 19.778], [10.095, 8.133, 21.423], [4.848, 8.124, 21.434], [10.048, 9.888, 23.377], [6.095, 4.635, 23.018], [8.681, 6.388, 21.912], [3.718, 8.263, 17.762], [7.566, 8.136, 21.626], [7.244, 2.886, 23.438], [7.241, 9.886, 23.435], [0.96, 9.896, 19.658], [4.816, 4.727, 19.239], [6.206, 9.716, 19.581], [2.317, 1.125, 21.615], [10.05, 6.383, 23.385], [8.883, 2.754, 19.692], [8.679, 2.889, 21.907], [3.434, 9.876, 21.913], [1.08, 8.262, 17.741], [7.572, 10.022, 18.075], [9.056, 1.011, 17.572], [10.093, 4.636, 21.422], [2.322, 8.123, 21.622], [7.566, 4.642, 21.627], [2.318, 4.624, 21.616], [0.996, 3.012, 19.164], [10.052, 2.884, 23.379], [6.097, 8.132, 23.02], [3.434, 2.876, 21.908], [0.684, 5.433, 17.317], [2.618, 5.58, 14.356], [10.568, 1.163, 15.956], [0.646, 3.07, 16.331], [6.149, 8.688, 14.172], [3.811, 9.633, 15.058], [2.853, 6.502, 16.036], [5.657, 10.516, 15.268], [8.726, 3.248, 15.84], [2.719, 4.073, 11.436], [6.476, 6.914, 16.157], [8.761, 8.197, 14.952], [3.074, 3.907, 13.359], [6.325, 9.184, 12.174], [7.332, 7.355, 14.549], [6.633, 1.447, 18.539], [1.726, 0.758, 15.153], [4.357, 7.805, 15.627], [10.196, 4.706, 15.964], [8.988, 4.553, 17.938]]}, "run_times": ["melt and quench of 2 cells with the learned potential PET-MAD, 64 runs (164 atoms): 1,999 to 5,488 s each on 4 vCPUs (AMD EPYC, Intel Xeon).", "r²SCAN relaxation, 128 runs (164 atoms): 104 to 896 s each on 16 vCPUs (AMD EPYC, Intel Xeon).", "HSE06 single point, 4 runs (164 atoms): 408 to 715 s each on 16 vCPUs (AMD EPYC, Intel Xeon)."]}